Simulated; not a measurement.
{"formula": "Sr3Pd4Zn4", "space_group": "I-43m", "property": "plasma frequency and Fermi velocity", "method": {"name": "r²SCAN", "program": "The DFT code and BoltzTraP2 26.3.1", "known_error": "In our tests on 28 metals, its plasma frequencies missed the measured ones by 13% in the median and were mostly too high, most of all in the magnets Fe and FeSn, at 1.7 and 2.6 times the measured."}, "notes": ["BoltzTraP2 interpolated the bands from 560 irreducible k-points. The sums over the Fermi surface are at 300 K, without spin–orbit coupling. The plasma frequency is Drude's, unscreened. All electrons are taken to have one mean free path λ, which isn't calculated. Correlations that make electrons heavier are left out."], "values": {"plasma_frequency_eV": 3.65, "rms_fermi_velocity_1e5_m_per_s": 4.19, "resistivity_times_mean_free_path_1e-16_ohm_m2": 18.4}, "structure": {"cell": {"a": 7.851}, "sites": [["Sr", "6b", 0, 0.5, 0.5], ["Pd", "8c", 0.1286, 0.1286, 0.1286], ["Zn", "8c", 0.3089, 0.3089, 0.3089]], "relaxed_in": "r²SCAN", "starting_structure": "a calculated one from the Alexandria database"}, "ground_state": {"method": "r²SCAN", "program": "dft", "energy_above_hull_meV_per_atom": 49, "magnetic_order": "none"}, "notes_on_the_results": {"notes": ["On their own k-mesh, these sums have 0.64 states per eV and atom at the Fermi level."]}, "run_times": {"this_property": ["r²SCAN single point with band energies, 2 runs (11 atoms, 6×6×6 k-mesh): 28 s (bands at 20 k-points) and 41 s (bands at 47 k-points) on 4 vCPUs (Intel Xeon).", "r²SCAN single point with band energies, 7 runs (11 atoms, 6×6×6 k-mesh): from 15 s (bands at 220 k-points) to 1.7 min (bands at 320 k-points) on 16 vCPUs (Intel Xeon), summing to 7.0 min.", "BoltzTraP2, band interpolation and Boltzmann transport, 5 runs (11 atoms): from 4 s (4 bands, 20 irreducible k-points) to 9 s (5 bands, 560 irreducible k-points) on 4 vCPUs (Intel Xeon), summing to 28 s.", "Together these used 2.0 vCPU-hours."]}}